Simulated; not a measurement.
{"formula": "CsK2PuCl5", "space_group": "Immm", "property": "magnetic ground state among collinear orders", "method": {"name": "r²SCAN+rVV10", "program": "dft", "known_error": "On compounds of Ce, Yb and the actinides in our tests, it told rightly whether a magnet has a net moment or is an antiferromagnet in 29 of 41, and gave moments to 30 of 43 that have no magnetic order."}, "notes": ["The moments are spins alone, and a site's is that within a sphere whose radius is about 0.4 of its atom's shortest bond.", "The values with spin–orbit coupling rest on a further run, with no atom moved and the spins started along c. All the others leave it out. A small change in an actinide's spin doesn't show that the coupling matters little.", "The polarisation is averaged over about 0.1 eV.", "A partly filled 5f shell has several states in r²SCAN, and a calculation can end in one that is up to 0.1 eV per atom above the lowest, with another gap and another ranking of the magnetic orders. In our tests, r²SCAN's volumes for metals with moments on plutonium ran from 6% too small to 10% too large. In our tests, r²SCAN put plutonium's dihalides, Pu₂Cl₅ and Pu₂Br₅ 50 to 150 meV per atom below mixtures of the metal and the trihalide. That is doubtful, since a study of the phase diagram of Pu and PuCl₃ found no lower chloride (Los Alamos report LADC-5728).", "The moments on plutonium are the spins alone, without the orbital moment, which opposes the spin and is usually as large or larger. The real moments on plutonium, and their order, may be quite different, and in many such metals they vanish. With five 5f electrons plutonium's real moment is about 1 μB at most, and with six it is zero, so a larger spin here doesn't mean a larger real moment.", "Without a U, r²SCAN+rVV10 can turn an insulating oxide or halide with moments into a metal.", "r²SCAN+rVV10 can give a metal moments that are too large, or that the real one lacks, and can choose the wrong order."], "caution": "Some of these results are doubtful; see the notes after them.", "values": {"magnetic_order": "ferromagnetic", "kind_of_order_is_decided_in_this_method": false, "net_moment_μB_per_formula_unit": 5.99, "magnetisation_T": 0.23, "site_moments_μB": {"Pu": 5.27}, "spin_polarisation_at_fermi_level_percent": 78, "with_spin_orbit": {"sizes_of_spin_moments_μB": {"Pu": 5.1}, "net_spin_moment_μB_per_formula_unit": 5.85}, "without_it_on_the_same_k_points": {"sizes_of_spin_moments_μB": {"Pu": 5.27}, "net_spin_moment_μB_per_formula_unit": 5.97}, "list_of_orders": [{"order": "parallel spins", "energy_meV_per_magnetic_atom": 0}, {"order": "spins opposed in none of the Pu–Pu pairs at 5.40 Å, none at 7.56 Å and all at 8.89 Å", "energy_meV_per_magnetic_atom": 0.1}, {"order": "spins opposed in none of the Pu–Pu pairs at 5.40 Å, all at 7.56 Å and half at 8.89 Å", "energy_meV_per_magnetic_atom": 0.6}, {"order": "spins opposed in half of the Pu–Pu pairs at 5.40 Å, none at 7.56 Å and 1/4 at 8.89 Å", "energy_meV_per_magnetic_atom": 23}, {"order": "spins opposed in all of the Pu–Pu pairs at 5.40 Å, none at 7.56 Å and half at 8.89 Å", "energy_meV_per_magnetic_atom": 41}]}, "structure": {"cell": {"a": 5.401, "b": 7.557, "c": 15.167}, "sites": [["Cs", "2a", 0, 0, 0], ["K", "4j", 0.5, 0, 0.2949], ["Pu", "2c", 0.5, 0.5, 0], ["Cl", "2d", 0.5, 0, 0.5], ["Cl", "8l", 0, 0.2494, 0.362]], "relaxed_in": "r²SCAN+rVV10", "starting_structure": "a calculated one from the Alexandria database"}, "ground_state": {"method": "r²SCAN+rVV10", "program": "dft", "energy_above_hull_meV_per_atom": 76}, "notes_on_the_results": {"notes": ["By their coarse meshes of k-points, the list's energies can be several meV off.", "The magnetic order is undecided, since the lowest states are too close to rank with confidence. One of them has opposed spins and no net moment, and the values are for another. The pairs that Cl bridges at over 140° are Pu–Cl–Pu at 5.40 Å (180°).", "This is the lowest state found from six collinear starts. The list's distances and energies, per Pu, are from rougher runs with fewer k-points, on the structure relaxed from parallel spins. With the full k-points, and relaxed only where that promised a gain, the best other state lies 1.3 meV per Pu higher. The list leaves out further states, from +46 up.", "It isn't a half-metal: the minority spin has a gap of 5.23 eV, but the Fermi level lies 0.10 eV above it. DFT can miss strong correlation in the 5f bands of plutonium, so the real states at the Fermi level may be quite different.", "Spin–orbit coupling takes the ground state's density of states at the Fermi level from 0.11 to 0.36 per eV per atom."]}}